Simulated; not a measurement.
{"step": "chd* → cyclo[CH2CHCHCHCHCH]* + H*", "covered_by": "CH2CHCH2*, 3 in the cell, or 2.7 a nm²", "abbreviations": {"chd": "1,3-cyclohexadiene, C6H8"}, "face": "Mo(110)", "about": "Part of a network of reactions for the thermal atomic layer deposition of Mo on itself. The slab was cut from the crystal at rev-vdW-DF2's lattice (a = 3.149 Å), and is 6.7 Å thick, with its lowest 50% of atoms held. In rev-vdW-DF2's tests of this slab with Cl, CO and an adatom, a finer k-mesh than the energies' moved an energy of adsorption by up to 0.03 eV (1.5%), a wider cell (where the site was the same) by 0.02 eV (0.8%), and more held layers by 0.02 eV (0.9%), where the percentages are of those energies' mean size. ", "method": "Plane-wave PAW DFT in our DFT code. rev-vdW-DF2 made the structures and vibrations, from starts that learned potentials proposed, and r²SCAN+rVV10, optB88-vdW and RPBE are single points on those structures. optB88-vdW is close kin to rev-vdW-DF2, so their agreement shows little. RPBE has no dispersion, so it binds large fragments too weakly, to the slab and to each other. A star marks what is adsorbed. Energies are electronic, with no zero-point energy unless they say so. PET-MAD ran with D3 dispersion. The slab is Mo64, with its lowest 32 atoms held, in a cell of 1.12 nm² by 25 Å, with a dipole correction. Its k-mesh is 2×2 shifted for structures and 3×3 for energies, which are extrapolated from a Gaussian smearing of 0.2 eV. Each energy had a search for lower electronic states. rev-vdW-DF2's also tested for a magnet, and the other methods have spin only where it found one. In a bond or a structure the slab's atoms are marked (s) and the layer's (l), and z is from the slab's highest atom under the layer alone. Atoms count as bonded within 1.22 times the sum of their covalent radii plus 0.1 Å, and hollows of different stacking aren't told apart. Wavenumbers are with the slab held still, so by the reduced mass the stretch of a bond to one of its atoms is too low, by up to about half where that atom is much the lighter. The layer is held still too, so the stretch of a heavy atom's bond to one of its light atoms can be several times too low. The layer's copies are spectators, and whatever the equation names is added to them. Every structure has that same count, which stay whole on the slab but are arranged anew, and its energy is taken against the layer alone, as its own search arranged it, which needn't be the lowest way. What is added can squeeze the spectators into the rest of a small cell, which can cost more than on a wide face at this coverage. Only a metal atom that is added, bare or in a complex, may bond to spectators, and not if one of its ligands is their like. Any other bond to one counts as another species, and so as another step. Whether such a layer would form, or last at a process's temperature, isn't tested here. Each reactant and product is at its lowest found, in a cell of its own with the whole layer.", "the_layer_alone_in_rev-vdW-DF2": {"copies_by_their_bonds": {"C to 1 Mo; C to 2 Mo; C to 3 Mo; H to 1 Mo (×2)": 2, "C to 1 Mo; C to 3 Mo (×2); H to 1 Mo (×2)": 1}}, "search": "The learned potential PET-MAD began 18 scans and 40 guesses with the bonds half made, tried tops in 64 further arrangements of the spectators, and refined the lowest. DFT tried 3 of its lowest paths, and a lower one may exist. Moves between sites, of the spectators too, are taken to be faster than the step.", "known_errors": ["Against 15 barriers of small molecules on Ru, Rh, Ir and NiAl, derived from measurements (three are those of functionals that match molecular beams, one of them RPBE), the mean absolute error was 0.41 eV (46% of the mean size) in rev-vdW-DF2, 0.50 (55%) in r²SCAN+rVV10, 0.35 (39%) in optB88-vdW and 0.16 (18%) in RPBE. On average rev-vdW-DF2 put the 7 from the gas 0.56 eV (77%) too low, the 5 splittings on the surface 0.29 eV (31%) too low and the 3 recombinations 0.28 eV (22%) too high. In rev-vdW-DF2, 29 differences between them of over 0.2 eV (0.87 on average) were 58% off, and 86% had the right sign. So rev-vdW-DF2 missed our pass mark (0.2 eV and 25%, with differences under 50% off and 85% right in sign). RPBE met it. Trends between faces are barely tested. No measured case had a halogen, a precursor or a large ligand, or was on Mo or a silicide.", "That check is of clean faces. Among spectators only two values were checked, water's binding among O on Ru and CO's barrier to burning among O on Rh (with 0.44 of a layer, against the measured 0.5), and the mean absolute error was 0.18 eV (20% of the mean size) in rev-vdW-DF2, 0.33 (37%) in r²SCAN+rVV10, 0.18 (21%) in optB88-vdW and 0.27 (30%) in RPBE. These are too few for a pass.", "A lower arrangement may exist. A fragment that is no step's reactant has seldom had such a start.", "Of 161 random states and tops on covered faces, a search twice as long from another seed found one lower by over 0.1 eV for 29 (18%), by 1.12 eV at most, and only a higher one for 25. It found one for 1 of the 2 that had none.", "In 14 random cases with no spin in the narrower cells, VASP's r²SCAN+rVV10 gave the saddles' heights over their two ends within 0.008 eV of this program's on average (1.0% of their mean size), and 0.04 eV at worst."], "outcome": "The top is a saddle that was converged on DFT's forces, with a negative curvature along its mode. DFT relaxations from its two sides gave the structures before and after it. Those could stop at 0.05 eV/Å, so either may be a shelf and no true minimum.", "top_above_the_reactants_eV": {"covered": {"rev-vdW-DF2": 0.16, "r²SCAN+rVV10": 0.13, "optB88-vdW": 0.27, "RPBE": 0.29, "range": "0.16 eV, 75% of their mean size (0.14 eV without RPBE)"}, "clean": {"rev-vdW-DF2": 0.24, "r²SCAN+rVV10": 0.27, "optB88-vdW": 0.27, "RPBE": 0.29}}, "top_above_the_free_molecule_eV": {"covered": {"rev-vdW-DF2": -1.62, "r²SCAN+rVV10": -1.86, "optB88-vdW": -1.52, "RPBE": 0.4, "range": "2.26 eV, 167% of their mean size (0.34 eV without RPBE)", "signs": "differ, but only by RPBE's"}, "clean": {"rev-vdW-DF2": -2.43, "r²SCAN+rVV10": -2.77, "optB88-vdW": -2.18, "RPBE": -0.71}}, "rise_of_the_top_from_the_clean_face_eV": {"rev-vdW-DF2": 0.81, "r²SCAN+rVV10": 0.92, "optB88-vdW": 0.65, "RPBE": 1.12, "range": "0.47 eV, 54% of their mean size (0.27 eV without RPBE)", "signs": "agree"}, "rates": {"about": "By transition-state theory, at kT/h over the highest in free energy of the top and the two sides, with no tunnelling, diffusion or count of equivalent paths. Where two fragments meet, a constant is per site, and is to be multiplied by both coverages. The adsorbate's atoms vibrate harmonically on a rigid slab, with imaginary modes and those under 50 cm⁻¹ raised to that, which understates the entropy of what is loosely bound. They leave out the layer's own vibrations and the entropy of its arrangements. The products apart have no energy here, so no rise to them is counted.", "°C": [200, 300, 400], "forward": {"rev-vdW-DF2_zero_point_change_to_the_top_eV": -0.15, "rev-vdW-DF2_prefactor_over_the_top_at_300_°C_per_s": "5.6e+12", "log10_rate_constant_per_s": {"rev-vdW-DF2": [12.5, 12.6, 12.7], "r²SCAN+rVV10": [12.8, 12.9, 12.9], "optB88-vdW": [11.4, 11.7, 11.9], "RPBE": [11.2, 11.5, 11.7], "range": [1.6, 1.4, 1.2], "range_without_RPBE": [1.4, 1.2, 1.0]}}, "from_the_gas": {"about": "Of an ideal gas that is trapped at every collision, and then either leaves or takes this step, on 15 sites a nm². It assumes a free way to where the path begins, which may be a ready hole in the layer, so the real chance may be orders of magnitude lower.", "collisions_per_site_and_s_at_10_Pa": [9000.0, 8200.0, 7600.0], "log10_chance_per_collision_if_the_way_in_is_free": {"rev-vdW-DF2": [0.0, 0.0, 0.0], "r²SCAN+rVV10": [0.0, 0.0, 0.0], "optB88-vdW": [0.0, 0.0, 0.0], "RPBE": [-8.3, -7.7, -7.3], "range": [8.3, 7.7, 7.3], "range_without_RPBE": [0.0, 0.0, 0.0]}}}, "in_rev-vdW-DF2": {"apart": {"chd*": "C to 2 Mo (×2); C to 1 Mo (×2); H to 1 Mo", "H*": "H to 3 Mo"}, "along_the_path": {"before": {"eV_against_the_top_on_the_structures_mesh": -0.15, "parting_C7–H9_Å": 1.18, "bonded": "C to 2 Mo (×2); C to 1 Mo (×3); H to 1 Mo"}, "top": {"eV_against_the_top_on_the_structures_mesh": 0.0, "parting_C7–H9_Å": 1.48, "bonded": "C to 2 Mo (×2); C to 1 Mo (×3); H to 1 Mo"}, "after": {"eV_against_the_top_on_the_structures_mesh": -0.62, "parting_C7–H9_Å": 2.37, "bonded": "C to 2 Mo (×2); C to 1 Mo (×3); H to 3 Mo"}}, "at_the_top": {"bonds_to_the_slab_Å": {"C1–Mo(s)": [2.44, 2.44], "C3–Mo(s)": [2.2], "C5–Mo(s)": [2.47, 2.5], "C7–Mo(s)": [2.37], "H9–Mo(s)": [1.82], "C13–Mo(s)": [2.22]}, "own_bonds_Å": {"C1–C3": 1.47, "C3–C5": 1.46, "C5–C7": 1.48, "C7–C10": 1.52, "C1–C13": 1.47, "C10–C13": 1.51}, "bader_charge_e": -1.18, "bader_charges_e": {"C1": -0.29, "C3": -0.2, "C5": -0.22, "C7": -0.13, "C10": 0.07, "C13": -0.22}, "work_function_eV": {"the_layer_alone": 3.64, "with_it": 3.47}, "wavenumbers_cm-1": "972i 130 150 165 252 283 296 398 444 485 513 552 630 685 722 796 829 846 906 912 940 990 1030 1061 1076 1112 1158 1207 1229 1303 1314 1318 1326 1422 1681 2709 2821 2944 2978 2990 3033 3091", "to_the_nearest_spectators_Å": ["H6–H(l) 1.90", "H12–H(l) 1.92", "H4–H(l) 2.33"], "structure_Å": "C1 0.00 0.00 1.87; H2 -0.90 0.63 2.07; C3 -0.20 -1.43 2.10; H4 -1.05 -1.77 2.70; C5 1.00 -2.26 2.08; H6 0.86 -3.27 2.44; C7 2.32 -1.67 2.40; H8 2.94 -2.35 3.00; H9 3.43 -1.42 1.45; C10 2.21 -0.28 3.02; H11 1.81 -0.41 4.05; H12 3.21 0.17 3.14; C13 1.30 0.61 2.20; H14 1.23 1.63 2.60; Mo(s) -1.25 0.63 -0.13; Mo(s) 1.43 0.62 -0.01; Mo(s) -0.33 -1.98 -0.03; Mo(s) 2.40 -1.99 0.06; H(l) 0.75 -5.14 2.09; H(l) 4.24 1.14 1.85; H(l) -3.26 -1.77 1.97"}}, "notes": ["In RPBE the reactant lies above the free molecule at this structure, so barriers and rates from that state mean little there."], "doubts": ["The barrier to getting through the layer from the gas has no estimate here, and may be what limits this step."], "run_times": ["a search for a fragment's layers with the learned potential PET-MAD (128 atoms): 2,305 s on 16 vCPUs (AMD EPYC).", "anneals by molecular dynamics, and relaxations with a learned potential, and not DFT (88 atoms): 115 s on one shared H100.", "relaxations with a learned potential, and not DFT (88 atoms): 1 s on one shared H100.", "rev-vdW-DF2 relaxation of a slab in our DFT code, 5 runs (88 atoms): 65 to 178 s each on 16 vCPUs (AMD EPYC, Intel Xeon).", "rev-vdW-DF2 single point on a slab in our DFT code, with a search for lower electronic states, 3 runs (88 to 102 atoms): 36 to 618 s each on 16 vCPUs (AMD EPYC).", "a search for a fragment's poses with the learned potential PET-MAD (78 atoms): 209 s on 16 vCPUs (AMD EPYC).", "a search for a step's saddles with the learned potential PET-MAD, 2 runs (78 to 102 atoms): 297 to 615 s each on 16 vCPUs (AMD EPYC).", "a search for a fragment's poses among spectators with the learned potential PET-MAD (102 atoms): 374 s on 16 vCPUs (AMD EPYC).", "rev-vdW-DF2 search for a saddle and its ends in our DFT code, with the learned potential PET-MAD choosing the steps (102 atoms): 1,083 s on 16 vCPUs (Intel Xeon).", "r²SCAN+rVV10 single point on a slab in our DFT code, with a search for lower electronic states, 2 runs (88 to 102 atoms): 192 to 230 s each on 16 vCPUs (AMD EPYC, Intel Xeon).", "optB88-vdW single point on a slab in our DFT code, with a search for lower electronic states, 2 runs (88 to 102 atoms): 41 to 67 s each on 16 vCPUs (AMD EPYC).", "RPBE single point on a slab in our DFT code, with a search for lower electronic states, 2 runs (88 to 102 atoms): 42 to 60 s each on 16 vCPUs (AMD EPYC).", "rev-vdW-DF2 force constants of an adsorbate by finite differences in our DFT code, 3 runs (102 atoms): 387 to 467 s each on 16 vCPUs (AMD EPYC)."]}